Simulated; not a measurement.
{"material": "amorphous Ga₀.₉Ta₀.₁O₁.₆ on Ge", "family": "amorphous insulators on silicon, germanium and other cubic channels", "design": {"channel": "Ge", "host": "Ga", "guest": "Ta", "share": 0.1, "nitrogen": 0}, "what": "one cell of amorphous Ga₀.₉Ta₀.₁O₁.₆", "formula": "Ga41Ta5O74", "method": "Quenched from the melt with the learned potential PET-MAD, which also gave the vibrations, and relaxed with its cell in r²SCAN (our DFT code). The gap with vibrations is from one snapshot, so its difference from the gap at rest is noisy. A gap is at Γ. It passes over one filled level for every 20 anions, and up to as many empty ones that are spread over fewer than ten atoms. The optical permittivity is from r²SCAN in VASP.", "check_against_measurements": {"summary": "This method failed its check, against internal photoemission from one group on 12 channels and photoemission from seven groups on silicon. Between channels, a change in the insulator's conduction edge over the channel's valence edge was 0.68 eV off (root mean square), where 0.5 was allowed and predicting no change gives 0.70. A change of insulator was 0.69 eV off for electrons, against 0.64, and 0.87 for holes, against 0.92. Without silica, both were about twice as far off as predicting no change. Against internal photoemission, the conduction edges of insulators other than silica lay 0.5 eV too low on silicon, on average, and 0.5 eV too high on germanium. Barriers for holes were 0.7 eV too high on average, and Al₂O₃'s and HfO₂'s on silicon 0.9 to 2.3 eV too high. Nine of the alloy channels weren't compared, SiGe among them. The channel's gap, which the barrier for electrons subtracts, is unchecked, as are the density, the permittivity and the bonds.", "properties": {}}, "caveats": ["By our own rule, a cell is partly crystallised if its cations' strongest Bragg peak is over half a perfect crystal's. Glassy ones have 0.15 to 0.4 of it, and some lie between.", "The hybrid's gaps of these glasses can miss those of real films by about 2 eV either way. Silica's is 9.9 eV against a measured 8.9 (Afanas'ev and Stesmans, 2000)."], "quench_ps": 15.0, "partly_crystallised": false, "density_g_cm3": 5.367, "optical_permittivity_zz": 3.472, "gap_ev": {"r2scan": 2.936, "hse06": 4.06, "dielectric_dependent_pbe0": 5.177, "dielectric_dependent_pbe0_with_vibrations": 4.972}, "cations": {"Ga": {"anions_around": 4.463, "median_bond_angstrom": 1.879}, "Ta": {"anions_around": 5.6, "median_bond_angstrom": 1.978}}, "largest_force_left_ev_angstrom": 0.043, "structure_from_learned_potential": {"lattice_angstrom": [[11.531, 0.0, 0.0], [0.0, 11.531, 0.0], [0.0, 0.0, 11.531]], "sites_fractional": [["O", 0.6473, 0.2222, 0.25], ["O", 0.6476, 0.5473, 0.5396], ["O", 0.8687, 0.3025, 0.1818], ["O", 0.831, 0.1609, 0.4023], ["Ga", 0.2202, 0.1879, 0.5464], ["O", 0.232, 0.1231, 0.9159], ["Ga", 0.8078, 0.372, 0.705], ["O", 0.4077, 0.6664, 0.1497], ["Ga", 0.7985, 0.1706, 0.2436], ["O", 0.5169, 0.6464, 0.3767], ["O", 0.6509, 0.3905, 0.7258], ["O", 0.8265, 0.0484, 0.1455], ["Ga", 0.712, 0.6024, 0.0899], ["O", 0.8535, 0.032, 0.7857], ["Ga", 0.898, 0.7983, 0.4698], ["O", 0.6309, 0.2892, 0.5027], ["Ga", 0.2781, 0.572, 0.164], ["Ga", 0.1496, 0.1485, 0.2687], ["Ga", 0.537, 0.2614, 0.644], ["Ga", 0.8321, 0.5968, 0.8159], ["Ta", 0.8187, 0.0547, 0.9413], ["O", 0.9047, 0.4121, 0.4298], ["Ga", 0.1815, 0.6342, 0.5426], ["Ga", 0.7182, 0.1538, 0.5256], ["O", 0.4344, 0.2375, 0.0354], ["Ga", 0.6765, 0.7855, 0.6542], ["Ga", 0.1005, 0.4315, 0.3456], ["O", 0.6419, 0.1276, 0.6654], ["Ga", 0.543, 0.271, 0.1351], ["O", 0.8846, 0.209, 0.9638], ["O", 0.6874, 0.6766, 0.2276], ["Ga", 0.3656, 0.905, 0.9313], ["O", 0.8305, 0.4968, 0.1051], ["O", 0.2033, 0.8785, 0.9531], ["O", 0.4646, 0.6711, 0.6357], ["O", 0.6631, 0.0824, 0.9178], ["Ga", 0.9443, 0.2606, 0.4717], ["Ga", 0.2047, 0.7179, 0.9719], ["O", 0.6096, 0.0429, 0.4442], ["O", 0.0019, 0.5272, 0.2513], ["O", 0.1687, 0.0789, 0.1215], ["O", 0.5827, 0.519, 0.0444], ["Ga", 0.9154, 0.931, 0.6848], ["Ga", 0.4452, 0.7392, 0.4899], ["O", 0.9394, 0.7934, 0.1388], ["O", 0.0343, 0.6868, 0.5942], ["O", 0.2671, 0.2439, 0.2096], ["O", 0.3617, 0.7404, 0.9077], ["O", 0.834, 0.4345, 0.8705], ["O", 0.1555, 0.6694, 0.1184], ["O", 0.4818, 0.3654, 0.2698], ["Ga", 0.3184, 0.1449, 0.7797], ["Ta", 0.4599, 0.6026, 0.9833], ["O", 0.6679, 0.3091, 0.0329], ["O", 0.4408, 0.0829, 0.2802], ["O", 0.0455, 0.7697, 0.3517], ["O", 0.6263, 0.876, 0.7754], ["O", 0.2445, 0.477, 0.2815], ["O", 0.8478, 0.253, 0.6108], ["Ta", 0.4254, 0.0558, 0.4382], ["Ga", 0.4093, 0.9432, 0.2066], ["Ga", 0.3097, 0.1515, 0.068], ["Ta", 0.5692, 0.5304, 0.6747], ["O", 0.1703, 0.6405, 0.84], ["Ga", 0.939, 0.5486, 0.5272], ["O", 0.0579, 0.1613, 0.5354], ["Ga", 0.6555, 0.9039, 0.3823], ["O", 0.8433, 0.6488, 0.4372], ["O", 0.4303, 0.1795, 0.5384], ["O", 0.1515, 0.9121, 0.4944], ["O", 0.5552, 0.7467, 0.0117], ["O", 0.4097, 0.8997, 0.484], ["O", 0.9761, 0.9622, 0.9737], ["O", 0.6833, 0.6447, 0.7521], ["O", 0.4678, 0.2018, 0.7787], ["O", 0.4171, 0.9884, 0.8104], ["Ga", 0.5313, 0.7153, 0.2323], ["Ga", 0.6148, 0.3424, 0.3582], ["Ga", 0.8608, 0.4432, 0.2686], ["Ga", 0.203, 0.8242, 0.3721], ["O", 0.5464, 0.8714, 0.2619], ["O", 0.2599, 0.5446, 0.6501], ["O", 0.2675, 0.3364, 0.4635], ["Ga", 0.026, 0.6823, 0.2193], ["Ga", 0.6618, 0.7972, 0.9098], ["O", 0.459, 0.5593, 0.8212], ["Ga", 0.3019, 0.3995, 0.6114], ["O", 0.92, 0.9547, 0.5256], ["Ga", 0.075, 0.7307, 0.746], ["O", 0.7727, 0.6745, 0.9592], ["O", 0.4595, 0.4104, 0.6232], ["O", 0.7071, 0.4663, 0.3166], ["Ga", 0.5632, 0.0604, 0.7931], ["Ga", 0.0437, 0.0231, 0.4565], ["O", 0.2794, 0.8681, 0.247], ["Ga", 0.9084, 0.9345, 0.2258], ["O", 0.0259, 0.0273, 0.2987], ["O", 0.3992, 0.9933, 0.0588], ["Ta", 0.8157, 0.3493, 0.0175], ["O", 0.2837, 0.7007, 0.4402], ["O", 0.8341, 0.7985, 0.6371], ["O", 0.2567, 0.0607, 0.6539], ["O", 0.061, 0.2756, 0.3346], ["Ga", 0.3311, 0.6545, 0.7519], ["O", 0.6286, 0.7937, 0.5009], ["O", 0.319, 0.5243, 0.0173], ["O", 0.2439, 0.2732, 0.6858], ["Ga", 0.683, 0.6115, 0.3943], ["O", 0.8811, 0.5131, 0.674], ["Ga", 0.3321, 0.341, 0.3144], ["Ga", 0.9074, 0.8039, 0.9794], ["O", 0.0938, 0.5117, 0.4821], ["O", 0.9468, 0.7142, 0.8482], ["O", 0.8102, 0.8764, 0.3432], ["Ga", 0.2033, 0.9167, 0.6451], ["O", 0.0642, 0.8949, 0.7326], ["O", 0.7727, 0.8911, 0.978], ["O", 0.2514, 0.1013, 0.4075], ["O", 0.2444, 0.768, 0.6719], ["Ga", 0.1249, 0.0151, 0.9825]]}, "structure_after_r2scan": {"lattice_angstrom": [[11.579, -0.123, 0.09], [-0.123, 11.702, -0.152], [0.09, -0.152, 11.301]], "sites_fractional": [["O", 0.6487, 0.2218, 0.2492], ["O", 0.6391, 0.548, 0.5281], ["O", 0.869, 0.303, 0.1787], ["O", 0.8295, 0.1589, 0.4018], ["Ga", 0.2161, 0.1908, 0.5477], ["O", 0.2313, 0.1247, 0.918], ["Ga", 0.8022, 0.3755, 0.7025], ["O", 0.4032, 0.6642, 0.1529], ["Ga", 0.7988, 0.1726, 0.2424], ["O", 0.5187, 0.6566, 0.3666], ["O", 0.6456, 0.3964, 0.7218], ["O", 0.8289, 0.0482, 0.1459], ["Ga", 0.7137, 0.592, 0.0864], ["O", 0.8494, 0.0219, 0.786], ["Ga", 0.8943, 0.7974, 0.4629], ["O", 0.6327, 0.2905, 0.5032], ["Ga", 0.275, 0.5696, 0.1656], ["Ga", 0.1506, 0.1451, 0.2709], ["Ga", 0.5361, 0.2705, 0.6471], ["Ga", 0.8331, 0.5973, 0.8124], ["Ta", 0.8167, 0.0495, 0.9447], ["O", 0.9023, 0.4089, 0.4264], ["Ga", 0.1814, 0.628, 0.537], ["Ga", 0.7157, 0.1579, 0.5291], ["O", 0.4408, 0.226, 0.0333], ["Ga", 0.6766, 0.782, 0.6584], ["Ga", 0.0955, 0.4276, 0.3381], ["O", 0.6392, 0.141, 0.6749], ["Ga", 0.5462, 0.2677, 0.1343], ["O", 0.8825, 0.2037, 0.9603], ["O", 0.6926, 0.675, 0.2233], ["Ga", 0.3707, 0.9074, 0.9241], ["O", 0.8326, 0.4935, 0.101], ["O", 0.207, 0.8819, 0.9464], ["O", 0.4641, 0.672, 0.6317], ["O", 0.6619, 0.0804, 0.9269], ["Ga", 0.9435, 0.2594, 0.4697], ["Ga", 0.2091, 0.7278, 0.978], ["O", 0.6076, 0.0446, 0.4505], ["O", 0.002, 0.5268, 0.2478], ["O", 0.1736, 0.069, 0.1249], ["O", 0.5805, 0.5163, 0.0379], ["Ga", 0.9183, 0.9218, 0.6863], ["Ga", 0.4468, 0.7433, 0.4864], ["O", 0.9442, 0.7938, 0.1387], ["O", 0.04, 0.6819, 0.5969], ["O", 0.2678, 0.2413, 0.2086], ["O", 0.3677, 0.7434, 0.9159], ["O", 0.8332, 0.4331, 0.8667], ["O", 0.1578, 0.6683, 0.1207], ["O", 0.4829, 0.3614, 0.2709], ["Ga", 0.3135, 0.1556, 0.7799], ["Ta", 0.4573, 0.5993, 0.9863], ["O", 0.6695, 0.3095, 0.029], ["O", 0.4423, 0.0819, 0.2838], ["O", 0.0442, 0.7675, 0.3546], ["O", 0.6208, 0.8579, 0.7876], ["O", 0.2424, 0.4709, 0.2798], ["O", 0.8459, 0.2549, 0.6109], ["Ta", 0.4236, 0.0564, 0.4436], ["Ga", 0.4126, 0.942, 0.2072], ["Ga", 0.3132, 0.1453, 0.0707], ["Ta", 0.5661, 0.5347, 0.6702], ["O", 0.1741, 0.6459, 0.8447], ["Ga", 0.938, 0.5507, 0.5225], ["O", 0.055, 0.1628, 0.5362], ["Ga", 0.6541, 0.9069, 0.3865], ["O", 0.8429, 0.6465, 0.4316], ["O", 0.4312, 0.1831, 0.5419], ["O", 0.1529, 0.9133, 0.4961], ["O", 0.5588, 0.7406, 0.0318], ["O", 0.4084, 0.9008, 0.4852], ["O", 0.9767, 0.9617, 0.974], ["O", 0.685, 0.6369, 0.7471], ["O", 0.4615, 0.2165, 0.7863], ["O", 0.4212, 0.9968, 0.8066], ["Ga", 0.5388, 0.7227, 0.2168], ["Ga", 0.6156, 0.3439, 0.3589], ["Ga", 0.8597, 0.4437, 0.2664], ["Ga", 0.2031, 0.8225, 0.3722], ["O", 0.5508, 0.8757, 0.2596], ["O", 0.2592, 0.5476, 0.648], ["O", 0.2664, 0.3348, 0.466], ["Ga", 0.0238, 0.6813, 0.2181], ["Ga", 0.662, 0.7913, 0.9218], ["O", 0.4538, 0.5646, 0.818], ["Ga", 0.2994, 0.4022, 0.6151], ["O", 0.9219, 0.9503, 0.5263], ["Ga", 0.0822, 0.733, 0.7482], ["O", 0.7721, 0.6713, 0.9579], ["O", 0.4561, 0.4116, 0.6222], ["O", 0.7054, 0.4661, 0.3098], ["Ga", 0.5561, 0.0861, 0.8069], ["Ga", 0.0463, 0.0212, 0.4605], ["O", 0.2802, 0.8686, 0.2453], ["Ga", 0.908, 0.936, 0.2253], ["O", 0.026, 0.0248, 0.3002], ["O", 0.4025, 0.9914, 0.058], ["Ta", 0.8184, 0.3454, 0.0119], ["O", 0.2825, 0.7016, 0.4372], ["O", 0.8344, 0.7922, 0.6352], ["O", 0.2562, 0.0652, 0.6533], ["O", 0.0599, 0.2723, 0.3324], ["Ga", 0.3318, 0.6594, 0.751], ["O", 0.6276, 0.7995, 0.505], ["O", 0.3222, 0.5133, 0.0193], ["O", 0.2404, 0.2776, 0.6909], ["Ga", 0.6798, 0.6131, 0.3843], ["O", 0.8772, 0.5145, 0.6692], ["Ga", 0.3315, 0.3414, 0.3144], ["Ga", 0.9089, 0.8049, 0.979], ["O", 0.0911, 0.5073, 0.4788], ["O", 0.9492, 0.7142, 0.8471], ["O", 0.8072, 0.8763, 0.3415], ["Ga", 0.2071, 0.9192, 0.6478], ["O", 0.0661, 0.8947, 0.7352], ["O", 0.7737, 0.8879, 0.9852], ["O", 0.2498, 0.1018, 0.408], ["O", 0.2496, 0.7756, 0.6788], ["Ga", 0.1258, 0.0133, 0.9807]]}, "run_times": ["r²SCAN and HSE06 on the channel's crystal in our DFT code (8 atoms): 44 s on 16 vCPUs (Intel Xeon).", "melt, quench and vibrations of the glass with PET-MAD, 6 runs (120 atoms): 2,611 to 5,065 s each on 4 vCPUs (AMD EPYC).", "r²SCAN relaxation of the glass in our DFT code, 6 runs (120 atoms): 136 to 478 s each on 16 vCPUs (AMD EPYC, Intel Xeon).", "levels of the glass in our DFT code, once with HSE06 and twice with dielectric-dependent PBE0, 6 runs (120 atoms): 366 to 683 s each on 16 vCPUs (AMD EPYC).", "melt and quench of the insulator on the channel with PET-MAD, 10 runs (250 atoms): 560 to 2,364 s each on 16 vCPUs (AMD EPYC, Intel Xeon).", "r²SCAN relaxation of the stack in our DFT code, 10 runs (250 atoms): 265 to 621 s each on 16 vCPUs (AMD EPYC, Intel Xeon)."]}